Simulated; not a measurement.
{"formula": "Pr2O2Se", "space_group": "P-3m1", "property": "lattice thermal conductivity", "of": {"temperature_K": 600}, "method": {"name": "the phonons' Boltzmann equation with three-phonon, four-phonon and isotope scattering, and wave-like tunnelling between branches, on forces from r²SCAN", "program": "Our DFT code, phono3py 4.13 and FourPhonon 1.3, with our own scripts for the force constants", "known_error": "In our test of r²SCAN near 300 K on 44 crystals that are bonded in three dimensions, it lay typically 13% above single crystals' measured values and 50% above polycrystals', and one in ten was off by a factor of 2."}, "notes": ["The conductivity is a mean over directions, for the perfect lattice as it is at 0 K, whether or not that survives to this temperature.", "The force constants were fitted to the forces in 114 randomly displaced supercells, with Born charges found by perturbation theory in our DFT code with r²SCAN.", "The strongest bonds set the cubic forces' share, which says little of a loosely held atom.", "The carriers' medians are weighted by the heat that each mode carries, and that of the free path needn't be the product of the other two. These medians follow whichever modes still carry the heat, so more scattering can raise them.", "Branches are counted from the lowest at each wavevector.", "The phonons' mesh has 2,601 wavevectors, and a listed mode's share of the heat is that of all its equivalent wavevectors together. The modes nearest Γ also stand for the longer waves that the mesh misses, so their shares, and those of the lowest frequencies, depend on the mesh.", "Tunnelling between branches is in the conductivity, and is left out of the shares of the heat and of the medians.", "The grains' walls are taken to scatter every phonon. The values by axis within one grain have the bulk crystal's tunnelling.", "The 4f levels of Pr, which scatter phonons and hold heat in a real crystal, are left out.", "Wavevectors q are in the reciprocal axes of the conventional cell.", "Our tests of these vibrations against measurement had no crystal with a partly filled 4f shell in the core.", "The remaining notes are on the crystal's structure and ground state.", "Pr is calculated as trivalent, with its 4f electrons held in the core, so their moment and levels are left out. Its PAW file is pslibrary's, regenerated with an added f projector that was set by agreement with VASP.", "Pr's filled 4f level can really lie above the anions' bands, and narrow the gap greatly.", "The gap in r²SCAN is usually too narrow, unless a real 4f level lies inside it."], "caution": "The crystal's structure or ground state is in some doubt; see the notes after the results.", "structure": {"cell": {"a": 4.047, "c": 7.104}, "sites": [["Pr", "2d", "1/3", "2/3", 0.288], ["O", "2d", "1/3", "2/3", 0.6256], ["Se", "1a", 0, 0, 0]], "relaxed_in": "r²SCAN", "starting_structure": "a measured one from the Crystallography Open Database"}, "values": {"conductivity_W_per_m_K": 6.1, "conductivity_by_axis_W_per_m_K": {"a": 6.8, "b": 6.8, "c": 4.8}, "isotopically_pure_conductivity_W_per_m_K": 6.2, "conductivity_in_100_nm_grains_W_per_m_K": 4.5, "conductivity_by_axis_within_one_100_nm_grain_W_per_m_K": {"a": 5.1, "b": 5.1, "c": 3.4}, "frequency_below_which_heat_is_carried_in_100_nm_grains_cm-1": {"50%": 85, "90%": 135}, "percent_of_heat_by_the_lowest_three_branches_in_100_nm_grains": 78, "lattice_thermal_diffusivity_mm2_per_s": 3.1, "isochoric_heat_capacity_MJ_per_m3_K": 1.99, "heat_carriers": {"median_free_path_nm": 22, "median_speed_km_per_s": 2.5, "median_lifetime_ps": 9.0, "percent_of_heat_capacity_that_carries_half_the_heat": 3.0}, "frequency_below_which_heat_is_carried_cm-1": {"50%": 76, "90%": 126}, "percent_of_heat_by_frequency_cm-1": {"0 to 20": 2, "20 to 40": 18, "40 to 60": 16, "60 to 80": 18, "80 to 100": 19, "100 to 120": 13, "120 to 140": 6, "140 to 160": 2, "over 160": 4}, "percent_of_heat_by_branch": {"1": 31, "2": 26, "3": 25, "4": 7, "5": 4, "6": 1, "7 to 15": 5}, "modes_that_carry_the_most_heat": [{"branch": 3, "at": "q = (1/17, 0, 0)", "equivalent_wavevectors": 6, "frequency_cm-1": 29, "speed_km_per_s": 5.1, "lifetime_ps": 41, "percent_of_heat": 3.1}, {"branch": 2, "at": "q = (0, 1/17, 1/9)", "equivalent_wavevectors": 6, "frequency_cm-1": 22, "speed_km_per_s": 2.9, "lifetime_ps": 92, "percent_of_heat": 1.9}, {"branch": 1, "at": "q = (0, 1/17, 1/9)", "equivalent_wavevectors": 6, "frequency_cm-1": 22, "speed_km_per_s": 2.8, "lifetime_ps": 84, "percent_of_heat": 1.6}, {"branch": 1, "at": "q = (1/17, 0, 0)", "equivalent_wavevectors": 6, "frequency_cm-1": 15, "speed_km_per_s": 2.7, "lifetime_ps": 73, "percent_of_heat": 1.5}, {"branch": 3, "at": "q = (1/17, 0, 1/9)", "equivalent_wavevectors": 6, "frequency_cm-1": 40, "speed_km_per_s": 5.0, "lifetime_ps": 24, "percent_of_heat": 1.5}, {"branch": 2, "at": "q = (1/17, 0, 1/9)", "equivalent_wavevectors": 6, "frequency_cm-1": 23, "speed_km_per_s": 2.9, "lifetime_ps": 64, "percent_of_heat": 1.4}, {"branch": 3, "at": "q = (1/17, 1/17, 1/9)", "equivalent_wavevectors": 12, "frequency_cm-1": 56, "speed_km_per_s": 4.9, "lifetime_ps": 12, "percent_of_heat": 1.1}, {"branch": 1, "at": "q = (0, 2/17, 1/9)", "equivalent_wavevectors": 6, "frequency_cm-1": 33, "speed_km_per_s": 2.4, "lifetime_ps": 97, "percent_of_heat": 1.1}], "heat_capacity_weighted_anharmonic_linewidth_percent_of_frequency": 3.1, "cubic_forces_at_classical_thermal_displacements_percent_of_harmonic": 21, "four_phonon_percent_of_heat_carrying_phonons_scattering": 10, "tunnelling_percent_of_conductivity": 3}, "ground_state": {"method": "r²SCAN", "program": "our DFT code", "energy_above_hull_meV_per_atom": 0, "magnetic_order_without_4f_moments": "none"}, "notes_on_the_results": {"notes": ["The conductivity would be 14% higher without four-phonon scattering, and 2% lower in the relaxation-time approximation.", "Our own correction for the longest sound waves, which phono3py's mesh samples poorly, gives 6% of the conductivity.", "Tunnelling isn't calculated again for the mean values without four-phonon scattering, with one isotope of each element and in grains, but is held at 0.17 W/(m K).", "By the fitted force constants, the lowest optical mode at Γ is 106 cm⁻¹, moving the atoms mostly perpendicular to c, with 98% of its kinetic energy on Pr; and the lowest mode of the waves that double the cell, at A, is 62 cm⁻¹, moving the atoms mostly perpendicular to c, with 92% of its kinetic energy on Pr.", "A separate calculation of its harmonic spectrum, by frozen waves, found no imaginary mode at its own wavevectors.", "The remaining notes are on the crystal's structure and ground state.", "Learned potentials relaxed some other structures of this formula and put them higher, and DFT didn't calculate them, so one may still be lower."]}, "run_times": {"this_property": ["Drawing of randomly displaced supercells: 1 s on 4 vCPUs (AMD EPYC).", "Our DFT code, r²SCAN single point, 116 runs: from 9 s (20 atoms, 2×2×2 k-mesh) to 35 s (30 atoms, 12 k-points) on 4 vCPUs (AMD EPYC), summing to 31 min.", "Our DFT code, r²SCAN single point, 2 runs (30 atoms, 18 k-points): 15 to 19 s each on 16 vCPUs (AMD EPYC).", "Our DFT code, r²SCAN DFPT permittivity and Born charges with their ground state (5 atoms, 144 k-points, 144-point k-mesh for the field's response in a reduced basis, 600-point k-mesh for the sum of the electric susceptibility): 1.9 min on 4 vCPUs (AMD EPYC).", "phono3py and FourPhonon, phonon Boltzmann transport with three-phonon scattering and randomly sampled four-phonon processes, after a fit of force constants to given forces (5 atoms, 2,601 three-phonon q-points): 2.7 min on 16 vCPUs (Intel Xeon).", "Together these used 3.1 vCPU-hours."]}}